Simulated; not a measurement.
{"formula": "NiTaO4", "space_group": "P2/c", "property": "lattice thermal conductivity", "of": {"temperature_K": 600}, "method": {"name": "the phonons' Boltzmann equation with three-phonon, four-phonon and isotope scattering but none by spins, and wave-like tunnelling between branches, on forces from r²SCAN+U", "program": "The DFT code, phono3py 4.13 and FourPhonon 1.3, with our own scripts for the force constants", "known_error": "In our test of r²SCAN near 300 K on 7 crystals with such strongly damped phonons, it was typically a factor of 1.4 from the measured value, and mostly too low. None of those was a metal or a magnet, or held hydrogen."}, "notes": ["The crystal is taken as perfectly ordered, and any mixing of its elements on one kind of site, as in a solid solution, would usually lower the conductivity, and greatly if their masses differ widely.", "The conductivity is a mean over directions, for the perfect lattice as it is at 0 K, whether or not that survives to this temperature.", "The force constants were fitted to the forces in 118 randomly displaced supercells, without the long-range forces of Born charges, for which the crystal's gap in r²SCAN+U is too narrow.", "The forces are those of the ferromagnetic state that was calculated, at 0 K. Heat that the spins carry is left out, and so is their scattering of phonons. That scattering would lower the lattice's part, above all where the spins are disordered. In our test at 300 K, MnF₂, MnO and MnTe, and NiO and Fe₂O₃ with a U, came out at 0.7 to 1.4 times their measured conductivities, but Cr₂O₃ at 3.4 times.", "The strongest bonds set the cubic forces' share, which says little of a loosely held atom.", "The carriers' medians are weighted by the heat that each mode carries, and that of the free path needn't be the product of the other two. These medians follow whichever modes still carry the heat, so more scattering can raise them.", "Branches are counted from the lowest at each wavevector.", "The phonons' mesh has 729 wavevectors, and a listed mode's share of the heat is that of all its equivalent wavevectors together. The modes nearest Γ also stand for the longer waves that the mesh misses, so their shares, and those of the lowest frequencies, depend on the mesh.", "Tunnelling between branches is in the conductivity, and is left out of the shares of the heat and of the medians.", "The heat capacity and the diffusivity too are the vibrations' alone.", "Wavevectors q are in the reciprocal axes of the conventional cell.", "The values leave out spin–orbit coupling.", "The remaining notes are on the crystal's structure and ground state.", "In our tests on oxides, the gap in r²SCAN with a U missed measured ones by 0.5 eV on average, and was about as often too wide as too narrow.", "r²SCAN+U can choose the wrong magnetic order, or give one to a crystal that really has none."], "caution": "Some of these results are doubtful; see the notes after them.", "structure": {"cell": {"a": 4.524, "b": 5.446, "c": 5.067, "beta": 93.75}, "sites": [["Ni", "2e", 0, 0.1481, 0.25], ["Ta", "2f", 0.5, 0.6829, 0.25], ["O", "4g", 0.231, 0.1034, 0.909], ["O", "4g", 0.2692, 0.3862, 0.4137]], "relaxed_in": "r²SCAN+U (U = 2.4 eV on Ni)", "starting_structure": "a calculated one from the Open Quantum Materials Database"}, "values": {"conductivity_W_per_m_K": 3.8, "conductivity_by_axis_W_per_m_K": {"a": 4.1, "b": 3.2, "c": 4.0}, "principal_conductivities_W_per_m_K": [3.2, 3.7, 4.4], "isotopically_pure_conductivity_W_per_m_K": 3.8, "conductivity_in_100_nm_grains_W_per_m_K": 3.1, "conductivity_by_axis_within_one_100_nm_grain_W_per_m_K": {"a": 3.4, "b": 2.6, "c": 3.3}, "frequency_below_which_heat_is_carried_in_100_nm_grains_cm-1": {"50%": 82, "90%": 323}, "percent_of_heat_by_the_lowest_three_branches_in_100_nm_grains": 66, "lattice_thermal_diffusivity_mm2_per_s": 1.0, "isochoric_heat_capacity_MJ_per_m3_K": 3.68, "heat_carriers": {"median_free_path_nm": 14, "median_speed_km_per_s": 2.7, "median_lifetime_ps": 4.2, "percent_of_heat_capacity_that_carries_half_the_heat": 0.91}, "frequency_below_which_heat_is_carried_cm-1": {"50%": 69, "90%": 291}, "percent_of_heat_by_frequency_cm-1": {"0 to 50": 33, "50 to 100": 35, "100 to 150": 8, "150 to 200": 7, "200 to 250": 4, "250 to 300": 3, "300 to 350": 3, "350 to 400": 2, "over 400": 5}, "percent_of_heat_by_branch": {"1": 24, "2": 26, "3": 22, "4": 2, "5": 3, "6": 4, "7 to 36": 18}, "modes_that_carry_the_most_heat": [{"branch": 3, "at": "q = (1/9, 0, 0)", "equivalent_wavevectors": 2, "frequency_cm-1": 47, "speed_km_per_s": 5.6, "lifetime_ps": 17, "percent_of_heat": 3.1}, {"branch": 3, "at": "q = (0, 1/9, 0)", "equivalent_wavevectors": 2, "frequency_cm-1": 42, "speed_km_per_s": 6.0, "lifetime_ps": 15, "percent_of_heat": 2.4}, {"branch": 2, "at": "q = (0, 1/9, 1/9)", "equivalent_wavevectors": 4, "frequency_cm-1": 36, "speed_km_per_s": 3.4, "lifetime_ps": 24, "percent_of_heat": 2.4}, {"branch": 2, "at": "q = (1/9, 1/9, 0)", "equivalent_wavevectors": 4, "frequency_cm-1": 36, "speed_km_per_s": 3.3, "lifetime_ps": 20, "percent_of_heat": 2.0}, {"branch": 1, "at": "q = (0, 1/9, 0)", "equivalent_wavevectors": 2, "frequency_cm-1": 20, "speed_km_per_s": 3.0, "lifetime_ps": 46, "percent_of_heat": 1.9}, {"branch": 1, "at": "q = (1/9, 1/9, 0)", "equivalent_wavevectors": 4, "frequency_cm-1": 27, "speed_km_per_s": 2.6, "lifetime_ps": 27, "percent_of_heat": 1.7}, {"branch": 3, "at": "q = (0, 1/9, 1/9)", "equivalent_wavevectors": 4, "frequency_cm-1": 58, "speed_km_per_s": 5.4, "lifetime_ps": 6.9, "percent_of_heat": 1.7}, {"branch": 2, "at": "q = (1/9, 0, 0)", "equivalent_wavevectors": 2, "frequency_cm-1": 27, "speed_km_per_s": 3.5, "lifetime_ps": 23, "percent_of_heat": 1.7}], "heat_capacity_weighted_anharmonic_linewidth_percent_of_frequency": 4.2, "cubic_forces_at_classical_thermal_displacements_percent_of_harmonic": 22, "four_phonon_percent_of_heat_carrying_phonons_scattering": 6, "tunnelling_percent_of_conductivity": 14}, "ground_state": {"method": "r²SCAN+U", "program": "dft", "energy_above_hull_meV_per_atom": 100, "magnetic_order": "ferromagnetic"}, "notes_on_the_results": {"notes": ["The direction of the lowest principal value lies along b.", "The conductivity would be 6% higher without four-phonon scattering, and unchanged in the relaxation-time approximation.", "Our own correction for the longest sound waves, which phono3py's mesh samples poorly, gives 11% of the conductivity.", "The grains' walls are taken to scatter every phonon. The conductivity in grains includes 0.54 W/(m K) of tunnelling, which was calculated again with the walls' scattering added to the modes' widths. The values by axis within one grain include tunnelling.", "Tunnelling isn't calculated again for the mean values without four-phonon scattering and with one isotope of each element, but is held at 0.54 W/(m K).", "By the fitted force constants, the lowest optical mode at Γ is 114 cm⁻¹, moving the atoms mostly along a, with 98% of its kinetic energy on Ta; and the lowest mode of the waves that double the cell, at q = (0, 1/2, 0), is 69 cm⁻¹, moving the atoms mostly along a, with 81% of its kinetic energy on Ta and 12% on Ni. A mode can be low because its atoms are heavy, so these shares needn't show which atom is held most loosely.", "At 600 K its phonons are strongly damped. Heat then also shifts their frequencies, which is left out, and can change the value by a third or more.", "A separate calculation of its harmonic spectrum, by frozen waves, found no imaginary mode at its own wavevectors.", "The remaining notes are on the crystal's structure and ground state.", "Another structure of this formula, one built by analogy with a form of FeTaO₄, in space group I4_1md, lies 10 meV per atom below the crystal."]}, "run_times": {"this_property": ["Drawing of randomly displaced supercells: 2 s on 4 vCPUs (Intel Xeon).", "r²SCAN+U single point, 122 runs (spin-polarised): from 40 s (36 atoms, 48 k-points) to 3.1 min (60 atoms, 80 k-points) on 16 vCPUs (AMD EPYC), summing to 2.5 h.", "phono3py and FourPhonon, phonon Boltzmann transport with three-phonon scattering and randomly sampled four-phonon processes, after a fit of force constants to given forces (12 atoms, 729 three-phonon q-points): 5.3 min on 16 vCPUs (AMD EPYC).", "Together these used 42 vCPU-hours."]}}